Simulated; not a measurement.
{"film": "amorphous In–Sn–Zn oxide (In:Sn:Zn = 3:1:2)", "defect": "an oxygen vacancy", "series": "Oxygen vacancies in amorphous In–Sn–Zn oxide (In:Sn:Zn = 3:1:2), from site to site", "method": "Plane-wave PAW DFT in our DFT code, at the one k-point (¼, ¼, ¼) and at the film's own fixed lattice. r²SCAN found the structures, with the middle of a smooth cutoff at 330 eV in the searches and then at 540 eV. HSE06, DD-PBE0 and HISS are single points at those structures, at 510 eV. DD-PBE0 has 1/ε∞ = 0.251 of exact exchange, by the film's calculated ε∞, and HISS is a double range-separated hybrid. An even number of electrons was relaxed without spin, and then tested for a lower magnetic state in r²SCAN, but in the hybrids only at saddles with a narrow gap. \"HSE06, relaxed\" is no single point, but has each structure converged again in HSE06. At each charge DFT relaxed starting structures about the site, and for a full shell that stayed there a learned potential proposed more. The lowest form at the site was taken, which needn't be the lowest in the cell. Where hops were searched, it then settled, step by step, into any lower minimum that it reaches with its electrons kept, either over less than 0.2 eV or, if that minimum is no hop away, by a way no higher than its lowest hop. Values are for the settled form unless they say otherwise. A vacancy lies at that O site of the perfect film which is left over when all O are matched to those by the least movement, so it can move while trapped electrons stay on some of the same metals. An ionised one often settles at another site, and its main level then includes that move. Annealing, which wasn't done, would let an ionised one find lower sites and the glass close up further about it, and so raise its levels. Where no other start held two electrons, some moved metals or an O by 1 to 3 Å to make room for them, and how fast such a form arises is unknown. A formation energy has the Fermi level at the conduction edge, counts O from ½O₂ and H from ½H₂ at rest, and has Kumagai and Oba's correction for a charge's images. A level (q/q′) is the Fermi level at which those charges tie. Levels are counted from the same method's conduction edge in the perfect cell, with its atoms at rest, so a negative one is in the gap and a positive one in the band. That edge is at Γ, from a 2×2×2 mesh. Electrons that spread over more than a quarter of the atoms are the band's, and give no value. Atoms' shares and charges, lengths and harmonic wavenumbers are r²SCAN's. A free energy adds the ideal gas and three modes for each atom that comes or goes, and no other change in the film's vibrations or edges. To see whether the glass itself had relaxed, each full shell's form was undone, with any missing O put back in the best of up to 25 holes. A form one hop away wasn't, and may include such a gain. It's the end of one of the lowest few hops, and others may end lower. A metal counts as bonded to O and to H within 2.65 and 2.45 Å for In, 2.6 and 2.35 Å for Sn and 2.5 and 2.25 Å for Zn. A bond to O is broken or made if it passes that by 0.15 Å on both sides. Coordinates are in Å from the O, the vacant site, the H or the middle of two H.", "film's_making": "The film is modelled by 6 cubic and periodic cells of 145 atoms, with no surface and no hydrogen of their own. They're fully oxidised (In at +3, Sn at +4, Zn at +2), so no cation dopes them, and they have no carriers. A learned potential cooled each from a melt, at 30 K/ps from 1,900 to 700 K, at no pressure. Its cations began mixed at random, and cells so small can't show whether they would separate. r²SCAN relaxed the cells to zero pressure, though a cube keeps a shear stress, mostly of 1 to 2 GPa, and aged them: it put a vacancy (neutral, and +2) or a proton at each O, or a hydride beside each metal atom, relaxed, undid that and relaxed again, and kept forms that were over 0.04 eV lower with no O–O or metal–metal bond. A wider search can still find lower ones. A sputtered or ALD film isn't made so, and its structure may differ.", "known_errors": "A random sample of defects was repeated, across some tens of amorphous oxides of In or Sn with various other cations. At the same structures, 34 r²SCAN levels differed in VASP by 0.03 eV, and 70 formation energies by 0.05 (root mean squares; 2 and 4% of the gap). From each method's conduction edge, 136 levels lay on average 0.53 eV higher in r²SCAN than in the RPA with G₀W₀'s edge, and 0.38 higher in HSE06 (20 and 14% of G₀W₀'s gap). DD-PBE0's and HISS's differed from the RPA's by 2 and 4% of it (root mean squares), though their gaps are 19 and 23% wider. None of those was a one-electron level, or that of a hydroxyl's own search. The following tests are of the same methods in amorphous In–Ga–Zn oxides, and not in this film. At 34 sites r²SCAN's search was repeated with twice the effort and another seed. Of their 60 forms, 49 kept their energy within 0.05 eV. Seven came out lower, by up to 0.4 eV (about 30% of r²SCAN's gap), and four higher, by up to 0.75. Forms in five compositions were relaxed again in cells eight times as large, in r²SCAN at the lower cutoff and with no new search. Some bare vacancies then gave their electrons to the band, and fell by 0.4 to 1.5 eV (30% of r²SCAN's gap or more), so the small cell can hold forms that a film wouldn't. They were all three neutral ones whose filled level lay within 0.3 eV of the conduction edge, three of 13 from there to 0.7, and seven of nine at +1 within 0.6, but none of 13 deeper forms. With electrons kept at the defect, 39 levels moved by 0.05 eV (root mean square; 4% of that gap), and 81 formation energies by 0.06, but 20 others, in which more than five atoms move over 0.5 Å, by 0.18 (15%). Where the ionised vacancy barely stays at its site, how far it settles depends on the search. ", "lab_check": "Nothing that this method gives for defects in this film has been checked against measurements. Against six measured amorphous oxides with Sn or Mg, HSE06's gaps were on average 31% too narrow, and HISS's and DD-PBE0's 12 and 15% off (root mean squares). What follows is of the same method in oxides of In, Ga and Zn alone. We found no measured thermodynamic level or formation energy of this defect in an amorphous film, so those and their trends with composition are unchecked. In crystalline ZnO, each method makes the vacancy deep, with no stable +1 charge, as is observed. Its filled level's depth there was 32% (1.0 eV) less than its absorption peak's energy in HSE06, which misses our bar of 0.8 eV, and 9 to 11% less in DD-PBE0 and HISS. With no bar set, 53 neutral vacancies' filled levels in amorphous InGaZnO₄ were compared with the mean optical depths of states in two sorts of transistor, which were put down to vacancies only by comparison with DFT. On average HSE06's were 17 and 31% too shallow, DD-PBE0's 36 and 13% too deep, and HISS's within 15%. HSE06's gap of amorphous InGaZnO₄ is 21% under measured ones, and DD-PBE0's and HISS's are 8 to 9% over.", "cell": {"atoms": "In30 Sn10 Zn20 O85", "side_Å": 12.28, "film's_density_g/cm³": 6.55}, "site": "cell 3, site 88 (In4), an O that was chosen at random, apart from its cell's others", "that_O_in_the_perfect_film": {"its_metals_(and_how_many_O_each_has)": "In at 2.20 Å (6 O), In at 2.21 Å (5 O), In at 2.22 Å (6 O), In at 2.28 Å (6 O)", "Bader_charge_e": -1.32, "electron's_potential_energy_over_the_mean_at_O_eV": 0.04, "atoms_within_3.5_Å_xyz": "O 0.00 0.00 0.00; In -1.79 0.88 0.92; In 1.19 1.86 0.04; In 1.41 -1.69 0.30; In -0.16 -0.14 -2.27; O 1.66 1.15 -1.91; O -2.03 -1.13 1.63; O -0.68 2.74 0.44; O 1.34 -1.60 -2.05; O 1.94 1.21 2.05; O 0.00 -3.10 0.23; In -1.92 -2.45 -0.01; O -1.35 1.55 -2.41; O -1.72 -1.70 -2.10; O -0.99 1.22 2.86; Sn 0.63 0.20 3.26; O 3.25 -0.75 -0.08; O 1.46 -1.50 2.61"}, "cell's_gap_eV": {"r²SCAN": 1.08, "HSE06": 2.13, "DD-PBE0": 2.83, "HISS": 3.05, "HSE06, relaxed": 2.18}, "calculated_static_permittivity_in_the_correction": 14.7, "charges": [{"charge": "+2", "starting_structures": "25, of which 15 went to another place or bonding", "has_settled_at_another_O_site": {"its_metals_(and_how_many_O_each_has)": "Sn at 2.05 Å (5 O), In at 2.23 Å (5 O), In at 2.26 Å (6 O), In at 2.53 Å (6 O)", "Bader_charge_e": -1.3, "electron's_potential_energy_over_the_mean_at_O_eV": -0.36}, "from_the_chosen_site_Å": 3.07, "film's_change": {"furthest_move": "O by 1.90 Å", "move_over_0.5_Å": "6 O", "bonds_broken": "5 In–O", "bonds_made": "7 In–O and 1 Zn–O"}, "atoms_within_3.5_Å_xyz": "O -1.35 -0.87 -1.01; Sn -1.51 -1.13 1.06; O -0.78 2.20 0.03; O 1.32 1.01 -1.66; In -0.84 1.09 -1.98; In 2.32 -0.74 -0.72; O -0.69 -0.02 2.47; O -0.30 -2.69 0.73; Zn -0.86 1.82 2.01; O 2.69 0.78 0.76; In 1.42 2.56 0.04; O -3.03 0.08 0.96; O 1.44 -2.00 -2.09; In -0.42 -2.83 -1.63; Zn 1.95 0.68 2.61; O 1.07 2.46 2.17", "formation_energy_eV": {"r²SCAN": 2.43, "HSE06": 2.64, "DD-PBE0": 3.28, "HISS": 3.93, "HSE06, relaxed": 2.71}, "of_which_the_images'_correction_in_r²SCAN_eV": 0.22, "a_lower_form_one_hop_away": {"hop": "the vacancy moves", "barrier_in_r²SCAN_eV": 0.76, "formation_energy_eV": {"r²SCAN": 0.83, "HSE06": 0.78, "DD-PBE0": 1.41, "HISS": 1.58, "HSE06, relaxed": 0.84}}, "formation_energy_at_the_chosen_site,_before_it_settles_eV": {"r²SCAN": 3.44, "HSE06": 3.47, "DD-PBE0": 4.1, "HISS": 4.5, "HSE06, relaxed": 3.54}}, {"charge": "+1", "starting_structures": "1, of which 1 gave electrons to the conduction band", "no_form": "r²SCAN found none here, and the hybrids weren't tried."}, {"charge": "0", "starting_structures": "66, of which 57 gave electrons to the conduction band, 1 trapped their charge elsewhere in the film and 8 went to another place or bonding", "no_form": "r²SCAN found none here, and the hybrids weren't tried."}], "level_(+2/0)_from_the_conduction_edge_eV": "None was found: in r²SCAN no starting structure held further electrons at the defect while that stayed at its site, so there it's a shallow donor.", "notes": ["At charge +2, the film doesn't go back once the defect is undone, but in r²SCAN stays 0.28 eV over where it began."], "note_on_the_runs": "A run of rough relaxations has up to four, with the time of all and the steps of the longest.", "run_times": ["rough r²SCAN relaxations of a search, in our DFT code, 35 runs (144 to 145 atoms): 52 to 1,857 s each on 4 vCPUs (AMD EPYC, Intel Xeon).", "relaxations with a learned potential, and not DFT (144 atoms): 7 s on one shared H100.", "r²SCAN relaxation and single point, in our DFT code, 4 runs (144 to 145 atoms): 121 to 370 s each on 8 vCPUs (AMD EPYC, Intel Xeon).", "single points in HSE06, DD-PBE0, HISS, with the search for lower states, in our DFT code, 3 runs (144 to 145 atoms): 39 to 50 s each on one H100.", "HSE06 relaxation and single point, in our DFT code, 3 runs (144 to 145 atoms): 20 to 22 s each on one H100.", "the molecule O₂ in each method, in our DFT code (2 atoms): 559 s on 8 vCPUs (Intel Xeon).", "r²SCAN force constants by finite differences, in our DFT code (145 atoms): 149 s on 8 vCPUs (Intel Xeon).", "single points in r²SCAN, HSE06, DD-PBE0, HISS, with the search for lower states, in our DFT code (145 atoms): 116 s on one H100.", "single points in HSE06, with the search for lower states, in our DFT code (145 atoms): 33 s on one H100."]}